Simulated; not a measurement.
{"material": "amorphous Sb₃₃As₂₉S₃₈", "nominal_atomic_percent": {"As": 29.0, "S": 38.0, "Sb": 33.0}, "how_its_cells_were_made": "A learned potential (a NEP) cooled 6 melts of about 100 atoms (starting temperature 1200 K) at 0.7 K/ps, under 0.3 GPa, and another, PET-MAD, annealed them. VASP, in r²SCAN+rVV10 without spin, then relaxed each glass's atoms and volume at 0 K. The melts were cooled under a load, which was chosen to bring six trial glasses near their measured densities. So fast a quench leaves more disorder than a real glass has, and the composition may really crystallise or unmix.", "cells": 6, "density": {"method": "The volume that VASP's r²SCAN+rVV10 gave after the learned potential's quench.", "known_error": "It was about 4% under the measured density in 32 chalcogenide glasses and films.", "g_per_cm3": 4.44}, "thermal_conductivity": {"method": "Calculated by the harmonic theory of Allen and Feldman, in r²SCAN+rVV10 without spin, by our plane-wave PAW DFT code. That relaxed each cell's atoms again at its volume, to 0.003 eV/Å, and found its force constants by perturbation theory, at 300 eV and Γ. They were interpolated to 4×4×4 wavevectors, with the long-ranged forces of the Born charges. Those forces are left out in cell 3, where the filled and empty levels at that k-point, which may be a defect's, lie within 0.5 eV, and the levels there are smeared by 0.05 eV. A mode's diffusivity sums its couplings to the others by the heat flux, and we gave that sum's delta function a Gaussian's standard deviation of 0.45 to 0.48 meV, which is four spacings of the lower half of the modes. The modes have Bose–Einstein statistics, and the structure is frozen at every temperature. Anharmonicity, the long free paths of sound waves, any electrons' heat and a film's interfaces are left out.", "known_error": "It usually reads low, and it failed its check on changes. For about 35 chalcogenide glasses and films at room temperature, it gave a median of about 0.75 of the measured value, and 0.6 to 1.15 for eight in ten. Most bulk selenides read about 0.7, as did Ge₂Sb₂Te₅, the best-measured film, while one laboratory's films and two Te-rich glasses mostly read high. It followed the changes among bulk Ge–Ga–Se glasses, but among like tellurides it did worse than assuming none. Other temperatures are unchecked, and many such glasses soften or crystallise below 600 K.", "numerical_tests": "In tests on about ten chalcogenide cells, another k-point moved the value at 300 K by up to 4%, and the recommended 500 eV by about 1% at most. Leaving out the Born charges' forces lowered it by 2 to 6%. VASP's force constants, with our own sum, gave 7% more in one cell. Twice the atoms moved GeSe₂'s by −1 ± 3%.", "at_300_k_w_per_m_k": 0.163, "its_standard_error_over_the_cells": 0.005, "by_cell_at_300_k_w_per_m_k": {"1": 0.151, "2": 0.155, "3": 0.177, "4": 0.163, "5": 0.176, "6": 0.156}, "thermal_diffusivity_at_300_k_mm2_per_s": 0.116, "by_temperature_w_per_m_k": {"100 K": 0.141, "150 K": 0.153, "200 K": 0.158, "250 K": 0.161, "300 K": 0.163, "400 K": 0.165, "500 K": 0.166, "600 K": 0.166}}, "minimum_thermal_conductivity": {"method": "Cahill and Pohl's formula, for comparison, with the speeds of sound from Voigt's averages of VASP's r²SCAN+rVV10 elastic constants. For those a learned potential proposed how the ions follow a strain.", "known_error": "It reads high. For about 35 chalcogenides, the value at 300 K was a median 1.3 times the measured one, and 1.1 to 2.1 for eight in ten. Such cells' Young's moduli average about 14% under the measured ones, so the speeds are probably a little low.", "longitudinal_and_transverse_speeds_km_per_s": [2.53, 1.39], "at_300_k_w_per_m_k": 0.32, "at_high_temperature_w_per_m_k": 0.32}, "thermodynamics": {"method": "Our harmonic sums over the same r²SCAN+rVV10 modes of our DFT code, at constant volume.", "known_error": "They weren't checked against measurements. They leave out anharmonicity, expansion, the glass transition and the configurational entropy.", "heat_capacity_j_per_g_k": {"100 K": 0.219, "150 K": 0.268, "200 K": 0.293, "250 K": 0.307, "300 K": 0.316, "400 K": 0.324, "500 K": 0.329, "600 K": 0.331}, "vibrational_entropy_at_300_k_j_per_k_and_mole_of_atoms": 38.4, "zero_point_energy_mev_per_atom": 29.9}, "vibrations": {"method": "Our sums over the same harmonic r²SCAN+rVV10 modes and Allen–Feldman diffusivities of our DFT code, with the cells pooled. A participation ratio is 1 where all atoms share a mode's energy equally.", "known_error": "They weren't checked against measurements. In four cells of various glasses, VASP's wavenumbers agreed within about 5 cm⁻¹ (root mean square). So small a cell describes the lowest band poorly, and overstates a localised mode's participation ratio.", "columns": ["per cent of the modes", "their mean diffusivity in mm²/s", "per cent of the conductivity at 300 K", "their mean participation ratio at Γ", "per cent of the infrared intensity at Γ, by the Born charges of cells 1, 2, 4, 5 and 6"], "by_wavenumber_per_cm": {"0 to 20": [1.8, 0.524, 8.8, 0.29, 0.2], "20 to 40": [7.1, 0.325, 21.2, 0.4, 1.2], "40 to 60": [9.2, 0.236, 19.9, 0.4, 1.8], "60 to 80": [9.2, 0.168, 14.1, 0.4, 2.3], "80 to 100": [8.2, 0.127, 9.4, 0.39, 3.0], "100 to 120": [7.9, 0.1, 7.0, 0.36, 3.7], "120 to 140": [6.9, 0.074, 4.5, 0.27, 5.7], "140 to 160": [5.6, 0.051, 2.5, 0.18, 6.2], "160 to 180": [3.8, 0.03, 1.0, 0.1, 4.5], "180 to 200": [4.9, 0.026, 1.1, 0.09, 5.1], "200 to 220": [4.7, 0.016, 0.7, 0.09, 2.8], "220 to 240": [4.7, 0.02, 0.8, 0.09, 6.2], "240 to 260": [4.9, 0.041, 1.6, 0.11, 12.3], "260 to 280": [3.8, 0.054, 1.6, 0.11, 9.5], "280 to 300": [5.0, 0.06, 2.3, 0.12, 15.5], "300 to 320": [4.9, 0.051, 1.9, 0.12, 9.0], "320 to 340": [4.0, 0.04, 1.2, 0.09, 5.8], "340 to 360": [2.3, 0.017, 0.3, 0.05, 3.9], "360 to 380": [0.8, 0.007, 0.0, 0.03, 1.1], "380 to 400": [0.2, 0.004, 0.0, 0.03, 0.1]}}, "dielectric_response": {"method": "Perturbation theory in r²SCAN+rVV10 by our DFT code, on one shifted k-point, with the ions' part from the harmonic modes at Γ. One soft mode can dominate that part in a cell, so these are medians over cells 1, 2, 4, 5 and 6.", "known_error": "These weren't checked against measurements, and defect levels in a quenched cell's gap can inflate them. In 99 chalcogenide cells the electronic constant was a median 6% above that of a method in VASP, and the static one 9%. In cells 1, 2, 4, 5 and 6, the program warned that the k-points may be too few for this response.", "electronic_dielectric_constant": 11.5, "static_dielectric_constant": 23.7, "mean_born_charges_e": {"As": -0.01, "S": -2.13, "Sb": 2.46}}, "run_times": ["r²SCAN+rVV10 relaxation, perturbation theory with a field and Allen–Feldman sums in our DFT code, 5 runs (100 atoms): 741 to 861 s each on 16 vCPUs (AMD EPYC).", "r²SCAN+rVV10 relaxation, perturbation theory and Allen–Feldman sums in our DFT code (100 atoms): 702 s on 16 vCPUs (AMD EPYC)."]}